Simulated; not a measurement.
{"formula": "Mn6CoNi", "space_group": "P4/mmm", "property": "magnetic ground state among collinear orders", "method": {"name": "r²SCAN", "program": "dft", "known_error": "On metals of V to Ni other than oxides and halides in our tests, it told rightly whether a magnet has a net moment or is an antiferromagnet in 82 of 96, made strong magnets' net moments 14% too large on average, and gave moments to 13 of 22 that have no magnetic order. Its competing phases and elements may have used any of our builds. Put on one zero, their energies agreed within 0.13 meV per atom in nine of ten, but about one magnetic run in fifty ended in another state."}, "notes": ["The moments are spins alone, and a site's is that within a sphere whose radius is about 0.4 of its atom's shortest bond.", "A label such as Mn1 counts that element's sites, in the structure's order.", "Moments that are too large can reverse the polarisation's sign, as they do in iron.", "r²SCAN puts the magnetic metals Cr, Fe and Co too low in energy beside many of their compounds, so one that has been made can seem unstable, most of all where that element is among its competing phases.", "In our tests r²SCAN made most magnetic metals' net moments too large, a few by over half. A weak moment can be several times too large, and even a large one may not be real.", "r²SCAN's large moments on Mn made several metals' volumes over 5% too large in our tests."], "caution": "Some of these results are doubtful; see the notes after them.", "values": {"magnetic_order": "ferrimagnetic", "kind_of_order_is_decided_in_this_method": true, "net_moment_μB_per_formula_unit": 7.0, "magnetisation_T": 0.8, "site_moments_μB": {"Mn1": 3.32, "Mn2": [3.3, -3.72], "Co": 1.21, "Ni": 0.23}, "spin_polarisation_at_fermi_level_percent": -69, "list_of_orders": [{"order": "the ground state's order (spins opposed in none of the Co–Mn1 pairs at 2.60 Å, all of the Mn2–Mn2 pairs at 2.60 Å, half of the Mn1–Mn2 pairs at 2.63 Å and none of the Mn1–Mn1 pairs at 3.77 Å)", "energy_meV_per_magnetic_atom": -259}, {"order": "spins opposed in all of the Co–Mn1 pairs at 2.60 Å, none of the Mn2–Mn2 pairs at 2.60 Å, all of the Mn1–Mn2 pairs at 2.63 Å and none of the Mn1–Mn1 pairs at 3.77 Å (0.7 μB on Co)", "energy_meV_per_magnetic_atom": -237}, {"order": "spins opposed in none of the Co–Mn1 pairs at 2.60 Å, all of the Mn2–Mn2 pairs at 2.60 Å, half of the Mn1–Mn2 pairs at 2.63 Å and all of the Mn1–Mn1 pairs at 3.77 Å", "energy_meV_per_magnetic_atom": -206}, {"order": "parallel spins (1.9 μB on Co)", "energy_meV_per_magnetic_atom": 0}, {"order": "Co opposed to Mn (spins opposed in all of the Co–Mn1 pairs at 2.60 Å, none of the Mn2–Mn2 pairs at 2.60 Å, none of the Mn1–Mn2 pairs at 2.63 Å and none of the Mn1–Mn1 pairs at 3.77 Å)", "energy_meV_per_magnetic_atom": 62}]}, "structure": {"cell": {"a": 5.194, "c": 3.772}, "sites": [["Mn", "2e", 0, 0.5, 0.5], ["Mn", "4j", 0.25, 0.25, 0], ["Co", "1b", 0, 0, 0.5], ["Ni", "1d", 0.5, 0.5, 0.5]], "relaxed_in": "r²SCAN", "starting_structure": "a calculated one from the Alexandria database"}, "ground_state": {"method": "r²SCAN", "program": "dft", "energy_above_hull_meV_per_atom": 66}, "notes_on_the_results": {"notes": ["By their coarse meshes of k-points, the list's energies can be several meV off.", "The polarisation is averaged over about 0.1 eV, and is negative since it favours the minority spin.", "Spins are opposed in all of the Mn2–Mn2 pairs at 2.60 Å and in half of the Co–Mn2 pairs at 2.63 Å.", "This is the lowest state found from 36 collinear starts. The list's distances and energies, per Mn or Co atom, are from rougher runs with fewer k-points, on one structure close to the final one. With the two compared states relaxed and with the full k-points, this state lies 176 meV per Mn or Co atom below parallel spins. The list leaves out further states, from −191 up.", "By our own fit to the orders' energies, the couplings compete. So a non-collinear order, which this search leaves out, may be lower.", "In its magnetic order, a distortion strains the crystal by up to 2.5% and shifts atoms by up to 0.06 Å, which is averaged out in the structure that is given."]}}